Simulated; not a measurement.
{"formula": "Mn3ClF5", "space_group": "Cmmm", "property": "relaxed structure and formation energy", "method": {"name": "r²SCAN+U (U = 1.7 eV on Mn)", "program": "dft", "known_error": "On oxides and halides with a U in our tests, it missed measured formation enthalpies by 0.03 eV per atom and volumes by 1% on average. Its competing phases and elements may have used any of our builds. Put on one zero, their energies agreed within 0.13 meV per atom in nine of ten, but about one magnetic run in fifty ended in another state."}, "notes": ["A learned potential took the relaxation's first steps, and DFT finished it. No distortion of lower symmetry was looked for, except any that an order of spins or orbitals brings, so the crystal may be unstable against one.", "The hull is built from a list of measured and predicted phases of these elements, in the same method. Most of those were relaxed by a learned potential and then loosely by DFT, which in a few left the potential's cell as it was.", "The energies of the metals with a U, and of O₂, F₂ and Cl₂, each have a shift that is fitted to measured formation enthalpies.", "In our tests on fluorides of Cr and Co, the method favoured the metal's higher valence by about 0.2 eV per metal atom, which bears on the energy above the hull.", "A label such as Mn1 counts that element's sites, in the structure's order.", "The formation energy is relative to Mn's fitted energy, Cl₂'s fitted energy and F₂'s fitted energy.", "Our list of phases has no other structure of this formula, so none was compared.", "In our tests on five chlorides and bromides, the gap in r²SCAN with a U was up to 1.5 eV too narrow. We have tested no fluoride, whose gap may be several eV too narrow.", "r²SCAN+U can choose the wrong magnetic order, or give one to a crystal that really has none."], "structure": {"cell": {"a": 6.804, "b": 22.372, "c": 3.399}, "sites": [["Mn", "2a", 0, 0, 0], ["Mn", "2c", 0.5, 0, 0.5], ["Mn", "4i", 0, 0.3403, 0], ["Mn", "4j", 0, 0.1891, 0.5], ["Cl", "4i", 0, 0.1075, 0], ["F", "4h", 0.1969, 0, 0.5], ["F", "4i", 0, 0.2433, 0], ["F", "4i", 0, 0.4364, 0], ["F", "8q", 0.19, 0.3259, 0.5]], "relaxed_in": "r²SCAN+U (U = 1.7 eV on Mn)", "before_relaxation": {"source": "a calculated one from the Alexandria database", "space_group": "Cmmm", "cell": {"a": 6.943, "b": 22.72, "c": 3.434}, "sites": [["Mn", "2a", 0, 0, 0], ["Mn", "2c", 0.5, 0, 0.5], ["Mn", "4i", 0, 0.3399, 0], ["Mn", "4j", 0, 0.1877, 0.5], ["Cl", "4i", 0, 0.1074, 0], ["F", "4h", 0.1964, 0, 0.5], ["F", "4i", 0, 0.2423, 0], ["F", "4i", 0, 0.4366, 0], ["F", "8q", 0.1896, 0.3272, 0.5]]}}, "values": {"formation_energy_eV_per_atom": -2.697, "energy_above_hull_meV_per_atom": 37, "band_gap_eV": 3.44, "gap_is_direct": false, "least_direct_gap_eV": 3.54, "density_g_per_cm3": 3.79, "volume_Å3_per_atom": 14.37, "magnetic_order": "ferrimagnetic", "kind_of_order_is_decided_in_this_method": true, "net_moment_μB_per_formula_unit": 0.0, "dimensions_of_bonding": 3, "is_polar": false, "nearest_neighbours_Å": {"Mn–F": 2.06, "Mn–Cl": 2.41}, "neighbours": {"Mn1": "4 F at 2.16 Å and 2 Cl at 2.41 Å [MnF₄Cl₂ octahedron, angles 76 to 104°]", "Mn2 and Mn3": "6 F at 2.06 to 2.22 Å [MnF₆ octahedron, angles 74 to 104°]", "Mn4": "4 F (2 at 2.09 and 2 at 2.14 Å) and 2 Cl at 2.49 Å [MnF₄Cl₂ octahedron, angles 83 to 109°]", "Cl": "3 Mn (1 at 2.41 and 2 at 2.49 Å)", "F1 and F2": "3 Mn at 2.06 to 2.17 Å", "F3": "3 Mn (1 at 2.15 and 2 at 2.22 Å)", "F4": "3 Mn (1 at 2.14 and 2 at 2.16 Å)"}, "shortest_distances_of_other_pairs_Å": {"Mn–Mn": 3.4}, "lowest_mixture_of_other_formulas": [{"formula": "MnF2", "space_group": "P4_2/mnm", "share_of_atoms": 0.833, "formation_energy_eV_per_atom": -2.953, "structure_is_from": "the Materials Project"}, {"formula": "MnCl2", "space_group": "R-3m", "share_of_atoms": 0.167, "formation_energy_eV_per_atom": -1.637, "structure_is_from": "the Materials Project"}], "energy_above_that_mixture_meV_per_atom": 37}, "notes_on_the_results": {"notes": ["Through their 2 Cl and 4 F, Mn1 and Mn4 each share edges with 2 Mn, and corners with 8 Mn (Mn–F/Cl–Mn 126 to 137°). Through their 6 F, Mn2 and Mn3 each share edges with 2 Mn, and corners with 8 Mn (Mn–F–Mn 126 to 130°).", "The relaxed crystal is itself among the listed phases, one from Alexandria.", "Occupations of the d shells' natural orbitals, out of 1 for each spin, with U = 1.7 eV on Mn: Mn1, majority 1.00 × 3, 0.99 × 2 and minority 0.10, 0.06, 0.03 × 2, 0.02; Mn2, majority 1.00 × 4, 0.99 and minority 0.07, 0.06, 0.03, 0.02 × 2; Mn3, majority 1.00 × 4, 0.99 and minority 0.07, 0.06, 0.03, 0.02 × 2; Mn4, majority 1.00 × 3, 0.99 × 2 and minority 0.08, 0.07, 0.03 × 2, 0.02.", "The band gap runs from the top of the valence bands at the zone-boundary point k = (0, 1, 0) in the spin of the negative moments to the bottom of the conduction bands at Γ in the other. At their nearest, the two edges' k-points lie 0.28 Å⁻¹ apart. The least direct gap within one spin lies at Γ. Here k is in the reciprocal axes of the conventional cell."]}, "run_times": {"relaxation_and_ground_state": ["The learned potential PET-OMat, first guess at the structure, which DFT may not use (18 atoms): 9 s on 4 vCPUs (Intel Xeon).", "r²SCAN+U single point, 42 runs (spin-polarised): from 6 s (18 atoms, 24 k-points, light settings) to 72 s (36 atoms, 72 k-points) on 4 vCPUs, summing to 13 min.", "r²SCAN+U single point, 6 runs (spin-polarised): from 5 s (36 atoms, 18 k-points, light settings) to 16 s (18 atoms, 144 k-points) on 16 vCPUs, summing to 63 s.", "r²SCAN+U relaxation, 2 runs (18 atoms, spin-polarised, 5 steps): 27 s (40 k-points) and 64 s (144 k-points) on 4 vCPUs (Intel Xeon 6975P-C).", "r²SCAN+U single point with band energies, 2 runs (18 atoms, 144 k-points, spin-polarised): 25 s (bands at 61 k-points) and 29 s (bands at 8 k-points) on 4 vCPUs.", "Together these used 80 vCPU-minutes."]}}